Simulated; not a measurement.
{"formula": "TiMn4Co10Ga5", "space_group": "R-3m", "property": "relaxed structure and formation energy", "method": {"name": "r²SCAN", "program": "dft", "known_error": "On magnetic metals in our tests, it missed measured formation enthalpies by 0.08 eV per atom and volumes by 2% on average. Its competing phases and elements may have used any of our builds. Put on one zero, their energies agreed within 0.13 meV per atom in nine of ten, but about one magnetic run in fifty ended in another state."}, "notes": ["A learned potential took the relaxation's first steps, and DFT finished it. No distortion of lower symmetry was looked for, except any that an order of spins or orbitals brings, so the crystal may be unstable against one.", "The hull is built from a list of measured and predicted phases of these elements, in the same method. Most of those were relaxed by a learned potential and then loosely by DFT, which in a few left the potential's cell as it was.", "In our tests the cohesive energies of 22 transition metals missed by 0.4 eV per atom on average, and a compound carries its elements' errors in proportion.", "The states at the Fermi level are averaged over about 0.1 eV.", "A label such as Mn1 counts that element's sites, in the structure's order.", "Our list of phases has no other structure of this formula, so none was compared.", "r²SCAN puts the magnetic metals Cr, Fe and Co too low in energy beside many of their compounds, so one that has been made can seem unstable, most of all where that element is among its competing phases. In our tests, the formation energies of CoSb, Co₂P, Zr₂Co, HfCo₂, FeGe, FeSi and Cr₃Si lay about 0.1 to 0.2 eV per atom above measured ones, but those of Pt's alloys with Cr or Fe (CrPt₃, FePt, FePt₃ and Fe₃Pt) lay about as far below.", "r²SCAN can give a metal moments that are too large, or that the real one lacks, and can choose the wrong order."], "caution": "Some of these results are doubtful; see the notes after them.", "structure": {"cell": {"a": 4.039, "c": 49.542}, "sites": [["Ti", "3a", 0, 0, 0], ["Mn", "6c", 0, 0, 0.2011], ["Mn", "6c", 0, 0, 0.4004], ["Co", "6c", 0, 0, 0.05], ["Co", "6c", 0, 0, 0.151], ["Co", "6c", 0, 0, 0.2498], ["Co", "6c", 0, 0, 0.3501], ["Co", "6c", 0, 0, 0.4504], ["Ga", "3b", 0, 0, 0.5], ["Ga", "6c", 0, 0, 0.1001], ["Ga", "6c", 0, 0, 0.2991]], "relaxed_in": "r²SCAN", "before_relaxation": {"source": "a guess, made by putting other elements into another crystal's structure, and relaxing or resizing it with learned potentials", "space_group": "R-3m", "cell": {"a": 4.031, "c": 49.393}, "sites": [["Ti", "3a", 0, 0, 0], ["Mn", "6c", 0, 0, 0.2], ["Mn", "6c", 0, 0, 0.4004], ["Co", "6c", 0, 0, 0.05], ["Co", "6c", 0, 0, 0.15], ["Co", "6c", 0, 0, 0.2497], ["Co", "6c", 0, 0, 0.3499], ["Co", "6c", 0, 0, 0.4501], ["Ga", "3b", 0, 0, 0.5], ["Ga", "6c", 0, 0, 0.1002], ["Ga", "6c", 0, 0, 0.2991]]}}, "values": {"formation_energy_eV_per_atom": -0.282, "energy_above_hull_meV_per_atom": 0, "cohesive_energy_eV_per_atom": 4.23, "band_gap_eV": 0.0, "states_at_fermi_level_per_eV_per_atom": 0.43, "unenhanced_sommerfeld_coefficient_mJ_per_K2_per_mol_of_atoms": 1.03, "density_g_per_cm3": 8.58, "volume_Å3_per_atom": 11.67, "magnetic_order": "antiferromagnetic", "kind_of_order_is_decided_in_this_method": false, "net_moment_μB_per_formula_unit": 0.0, "dimensions_of_bonding": 3, "is_polar": false, "nearest_neighbours_Å": {"Mn–Co": 2.42, "Co–Ga": 2.44, "Ti–Co": 2.48}, "neighbours": {"Ti": "8 Co at 2.48 Å and 6 Ga at 2.88 Å", "Mn1 and Mn2": "8 Co at 2.42 to 2.51 Å and 6 Ga at 2.82 to 2.89 Å", "Co1": "4 Ga (3 at 2.46 and 1 at 2.49 Å), 1 Ti at 2.48 Å, 3 Mn at 2.48 Å and 6 Co (3 at 2.85 and 3 at 2.86 Å)", "Co2": "4 Ga (3 at 2.46 and 1 at 2.52 Å), 4 Mn (1 at 2.48 and 3 at 2.51 Å) and 6 Co (3 at 2.80 and 3 at 2.87 Å)", "Co3 and Co5": "4 Mn at 2.42 to 2.48 Å, 4 Ga at 2.44 to 2.48 Å and 6 Co at 2.86 to 2.87 Å", "Co4": "3 Ti at 2.48 Å, 4 Ga (3 at 2.49 and 1 at 2.53 Å), 1 Mn at 2.49 Å and 6 Co (3 at 2.85 and 3 at 2.86 Å)", "Ga1 and Ga2": "8 Co at 2.46 to 2.52 Å and 6 Mn at 2.82 to 2.89 Å", "Ga3": "8 Co at 2.44 to 2.53 Å, 3 Mn at 2.84 Å and 3 Ti at 2.88 Å"}, "shortest_distances_of_other_pairs_Å": {"Mn–Mn": 3.98}, "lowest_mixture_of_other_formulas": [{"formula": "Mn4Co11Ga5", "space_group": "R-3m", "share_of_atoms": 0.667, "formation_energy_eV_per_atom": -0.213, "structure_is_by_analogy": true}, {"formula": "Co2TiGa", "space_group": "Fm-3m", "share_of_atoms": 0.2, "formation_energy_eV_per_atom": -0.509, "structure_is_from": "the Materials Project"}, {"formula": "Mn2CoGa", "space_group": "Cmcm", "share_of_atoms": 0.133, "formation_energy_eV_per_atom": -0.277, "structure_is_from": "our own calculations"}], "energy_above_that_mixture_meV_per_atom": -1}, "notes_on_the_results": {"notes": ["The formation energy is relative to ω-Ti (lower in r²SCAN than its usual form), antiferromagnetic δ-Mn (lower in r²SCAN than its usual form), ferromagnetic fcc Co (lower in r²SCAN than its usual form) and α-Ga.", "The relaxed crystal is itself among the listed phases, one built by analogy with a form of CrMn₄Co₁₀Ga₅.", "The magnetic order is undecided, since the lowest states are too close to rank with confidence."]}, "run_times": {"relaxation_and_ground_state": ["The learned potential PET-OMat, first guess at the structure, which DFT may not use (20 atoms): 13 s on 4 vCPUs (Intel Xeon).", "r²SCAN single point (20 atoms, 49 k-points, spin-polarised): 56 s on 4 vCPUs (AMD EPYC).", "r²SCAN single point (20 atoms, 200 k-points, spin-polarised, light settings): 33 s on 16 vCPUs (AMD EPYC).", "r²SCAN relaxation, 5 runs (spin-polarised): from 20 s (20 atoms, 196 k-points, 4 steps) to 5.3 min (80 atoms, 48 k-points, 6 steps) on 16 vCPUs, summing to 8.4 min.", "r²SCAN single point, 57 runs (spin-polarised): from 11 s (20 atoms, 200 k-points, light settings) to 2.0 min (40 atoms, 625 k-points) on 16 vCPUs, summing to 36 min.", "r²SCAN single point with band energies (40 atoms, 625 k-points, bands at 60 k-points, spin-polarised): 2.0 min on 16 vCPUs (AMD EPYC).", "Together these used 13 vCPU-hours."]}}